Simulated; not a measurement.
{"formula": "NiTiO3", "space_group": "R-3", "property": "electronic permittivity and Born charges", "method": {"name": "HSE06 perturbation theory, with the ions held, on the structure from r²SCAN+U (U = 2.4 eV on Ni and 1.4 eV on Ti), in its magnetic order", "program": "dft", "known_error": "In our tests of HSE06 on 15 magnetic insulators, beside four in which it gave no value or didn't finish, the electronic permittivity was typically 6% from the measured one, and no crystal's mean error was much over 10%, except in two compounds of Eu, whose values were 20 and 51% too high."}, "notes": ["The indices and the reflectance, at normal incidence, hold well below the gap and above the vibrations, and the polarisability is by Clausius and Mossotti's relation. A single permittivity is a mean over directions, and the single index and the reflectance follow from the mean electronic permittivity. The principal indices are listed lowest first, and the birefringence is their spread.", "Tensors have x along a and y in the plane of a and b, and a Born tensor is that of the atom at its site's listed position, with a row for each direction of the field.", "The structure's stability wasn't tested in HSE06.", "The remaining notes are on the crystal's structure and ground state.", "In our tests on oxides of divalent Mn or Ni, the gap in r²SCAN with a U was mostly too narrow, by up to 1.8 eV.", "r²SCAN+U can choose the wrong magnetic order, or give one to a crystal that really has none."], "structure": {"cell": {"a": 5.042, "c": 13.797}, "sites": [["Ni", "6c", 0, 0, 0.1496], ["Ti", "6c", 0, 0, 0.356], ["O", "18f", 0.0157, 0.7015, 0.2533]], "relaxed_in": "r²SCAN+U (U = 2.4 eV on Ni and 1.4 eV on Ti)", "starting_structure": "a measured one from the Crystallography Open Database"}, "values": {"electronic_permittivity": 5.14, "refractive_index": 2.27, "principal_refractive_indices": [2.165, 2.316, 2.316], "birefringence": 0.151, "reflectance_below_the_gap": 0.15, "electronic_polarisability_Å3_per_formula_unit": 7.01, "electronic_permittivity_tensor": [[5.37, 0, 0], [0, 5.37, 0], [0, 0, 4.69]], "born_charges_e": [{"site": "Ni", "mean": 2.35, "tensor": [[2.24, -0.07, 0], [0.07, 2.24, 0], [0, 0, 2.56]]}, {"site": "Ti", "mean": 5.13, "tensor": [[5.76, 0.03, 0], [-0.03, 5.76, 0], [0, 0, 3.85]]}, {"site": "O", "mean": -2.49, "tensor": [[-3.33, 0.57, -0.67], [0.54, -2.01, -0.34], [-0.68, -0.33, -2.14]]}]}, "ground_state": {"method": "r²SCAN+U", "program": "dft", "energy_above_hull_meV_per_atom": 0, "magnetic_order": "antiferromagnetic"}, "run_times": {"this_property": ["HSE06 single point (20 atoms, 16 k-points, spin-polarised): 49 s on 16 vCPUs (AMD EPYC).", "HSE06 DFPT permittivity and Born charges with their ground state, 2 runs (20 atoms, spin-polarised): 19 min (16 k-points) and 27 min (50 k-points) on 16 vCPUs (AMD EPYC).", "Together these used 13 vCPU-hours."]}}